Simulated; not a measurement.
{"formula": "Ag2CuVTe4", "space_group": "P-42m", "property": "piezoelectric response", "method": {"name": "r²SCAN+rVV10, from the Berry phases and stresses of strained cells, the Born charges and the vibrations at Γ, at 0 K, with the response to a field in r²SCAN", "program": "dft", "known_error": "In our tests of r²SCAN on three crystals like wurtzite, d₃₃ was 2 to 20% from the measured one, and a soft crystal's coefficients, or those whose electrons' and atoms' parts largely cancel, can be much further off."}, "notes": ["The coefficients are the independent ones of one domain, in Voigt's notation, with x along a and y in the plane of a and b. e is for a held strain, and d for a free crystal. Both change sign in the inverted crystal.", "The values leave out spin–orbit coupling.", "The remaining notes are on the crystal's structure and ground state.", "r²SCAN+rVV10 puts Cu's and Ag's filled d levels too high, so such a compound's gap is typically 0.6 to 1.1 eV too narrow, and can close."], "caution": "Some of these results are doubtful; see the notes after them.", "structure": {"cell": {"a": 6.275, "c": 5.911}, "sites": [["Ag", "2e", 0.5, 0, 0], ["Cu", "1b", 0.5, 0.5, 0.5], ["V", "1d", 0.5, 0.5, 0], ["Te", "4n", 0.2643, 0.2643, 0.2625]], "relaxed_in": "r²SCAN+rVV10", "starting_structure": "a calculated one, made by putting other elements into a structure from the Materials Project or the Crystallography Open Database and relaxing it with the learned potential PET-OMat"}, "values": {"largest_longitudinal_e_C_per_m2": 0.18, "largest_longitudinal_d_pC_per_N": 9.7, "largest_shear_d_pC_per_N": 23.6, "size_of_hydrostatic_d_pC_per_N": 0.0, "largest_longitudinal_g_mV_m_per_N": 106, "largest_thickness_coupling_k2_percent": 0.9, "largest_shear_thickness_coupling_k2_percent": 3.0, "largest_clamped_film_e31f_C_per_m2": 0.23, "largest_harvesting_figure_GPa": 0.56, "e_C_per_m2": {"e14": 0.15, "e36": 0.17}, "d_pC_per_N": {"d14": 13.5, "d36": 23.6}, "elastic_constants_GPa": {"C11": 44.7, "C12": 15.1, "C13": 17.0, "C33": 49.1, "C44": 11.4, "C66": 7.1}}, "ground_state": {"method": "r²SCAN+rVV10", "program": "dft", "energy_above_hull_meV_per_atom": 63, "magnetic_order": "none"}, "notes_on_the_results": {"notes": ["Those differ slightly, which adds to the error of any difference between the runs, and can by itself fail a check.", "The longitudinal e is largest in size along (x, y, z) = (0.58, 0.58, 0.58), at +0.18 C/m². Of that, −0.19 comes from the electrons with the atoms held, and +0.37 from the atoms' shifts.", "A plate's most nearly longitudinal thickness vibration has a coupling k² of up to 0.9%, with the plate's normal along (x, y, z) = (0.60, 0.60, 0.53). Along it, the static permittivity with the cell held is 10.0, and the stiffness against stretching is 39 GPa. A shear thickness vibration's k² is up to 3.0%, with the normal along (x, y, z) = (0.76, 0.00, 0.65). Its motion is along (x, y, z) = (0.00, 1.00, 0.00), with an e of 0.16 C/m² in size and a stiffness at zero field of 8.9 GPa. The static permittivity along that normal is 10.2.", "In a film that its substrate holds in the plane, the transverse coefficient e₃₁,f, which is the charge on its faces for a stretch in the plane, is up to 0.23 C/m² in size, with the film's normal along (x, y, z) = (0.44, 0.44, 0.79). With that normal, e₃₁,f is −0.23 C/m² for a stretch along (x, y, z) = (0.71, −0.71, 0.00), against −0.06 for one across that. Of the −0.23, +0.25 comes from the electrons with the atoms held, and −0.48 from the atoms' shifts, to which the vibration at 90 cm⁻¹ (73% Te and 24% Cu, by kinetic energy) gives −0.34. The harvesting figure e₃₁,f²/ε is up to 0.56 GPa, with the normal along (x, y, z) = (0.45, 0.45, 0.77), where the film's relative permittivity is 10.5.", "In size, the largest longitudinal d is 9.7 pC/N, along (x, y, z) = (0.58, 0.58, 0.58). The largest voltage coefficient g of a plate with electrodes on its faces, which is d over the free crystal's permittivity, both along its normal, is 106 mV m/N, along (x, y, z) = (0.59, 0.59, 0.56). The largest shear coefficient of any cut is 23.6 pC/N in size, with the field along c, and the shear in the plane normal to the field. The crystal isn't polar, so an equal pressure on all sides gives no polarisation.", "The remaining notes are on the crystal's structure and ground state.", "The crystal's relaxation began in space group Cmm2 with 8 atoms in the primitive cell, and ended within 0.03 Å of the higher symmetry of space group P-42m."]}, "run_times": {"this_property": ["r²SCAN+rVV10 finite-difference Γ-point phonons with their ground state (8 atoms, 96 k-points): 6.7 min on 16 vCPUs (AMD EPYC).", "r²SCAN DFPT permittivity and Born charges with their ground state (8 atoms, 96 k-points, 10×10×10 k-mesh for the field's response in a reduced basis): 5.9 min on 16 vCPUs (AMD EPYC).", "r²SCAN+rVV10 single point with Berry-phase polarisation, 3 runs (8 atoms, 8×8×8 k-mesh): 93 s to 1.9 min each on 16 vCPUs, summing to 5.2 min.", "r²SCAN+rVV10 single point with Berry-phase polarisation, 4 runs (8 atoms, 8×8×8 k-mesh): 17 to 25 s each on 16 vCPUs (AMD EPYC), summing to 86 s.", "Together these used 5.1 vCPU-hours."]}}